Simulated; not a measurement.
{"formula": "Mg2TiSiN4", "space_group": "Pmn2_1", "property": "effective masses", "method": {"name": "r²SCAN without spin–orbit coupling or phonons, as the bare bands' conductivity masses, averaged over each edge's carriers at 300 K", "program": "The DFT code and BoltzTraP2 26.3.1", "known_error": "In our tests against HSE06 with spin–orbit coupling, r²SCAN's mean masses were 8% off for the electrons of 12 semiconductors and 13% off for the holes of nine, which were mostly too light."}, "notes": ["A carrier's mass is the harmonic mean over directions.", "The distance to the next band is the least at one k-point, among the states within 0.1 eV of the edge.", "Coordinates of k are in the reciprocal axes of the conventional cell.", "The remaining notes are on the crystal's structure and ground state.", "The gap in r²SCAN is typically 20 to 30% too narrow, by our tests."], "structure": {"cell": {"a": 6.384, "b": 5.692, "c": 5.049}, "sites": [["Mg", "4b", 0.2486, 0.1701, 0], ["Ti", "2a", 0, 0.3459, 0.4935], ["Si", "2a", 0, 0.6657, 0.9881], ["N", "2a", 0, 0.3798, 0.1181], ["N", "2a", 0, 0.6489, 0.6422], ["N", "4b", 0.2336, 0.8111, 0.0807]], "relaxed_in": "r²SCAN", "starting_structure": "a calculated one from the Alexandria database"}, "values": {"electron_mass_mₑ": 1.5, "electron_masses_by_direction_mₑ": {"along a": 1.1, "along c": 1.5, "along b": 2.3}, "electron_density_of_states_mass_mₑ": 1.6, "effective_density_of_conduction_states_at_300_K_per_cm3": 5.1e+19, "conduction_bottom_at": "zone-boundary point k = (0, 0.5, 0)", "distance_to_the_next_conduction_band_eV": 0.15, "hole_mass_mₑ": 1.7, "hole_masses_by_direction_mₑ": {"along c": 1.1, "along a": 2.4, "along b": 2.4}, "hole_density_of_states_mass_mₑ": 3.1, "effective_density_of_valence_states_at_300_K_per_cm3": 1.4e+20, "valence_top_at": "zone-boundary point k = (0, 0, 0.5)", "distance_to_the_next_valence_band_eV": 0.0}, "ground_state": {"method": "r²SCAN", "program": "dft", "energy_above_hull_meV_per_atom": 94, "magnetic_order": "none"}, "notes_on_the_results": {"notes": ["Two bands meet at the valence top, to within 5 meV."]}, "run_times": {"this_property": ["r²SCAN single point with band energies, 2 runs (16 atoms, 48 k-points): 9 s (bands at 1 k-point) and 30 s (bands at 63 k-points) on 4 vCPUs (Intel Xeon).", "r²SCAN single point with band energies, 5 runs (16 atoms, 48 k-points): from 9 s (bands at 102 k-points) to 14 s (bands at 320 k-points) on 16 vCPUs (AMD EPYC), summing to 57 s.", "BoltzTraP2, band interpolation and Boltzmann transport (16 atoms, 6 bands, 666 irreducible k-points): 27 s on 4 vCPUs (AMD EPYC).", "Together these used 20 vCPU-minutes."]}}